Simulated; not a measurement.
{"formula": "PdHg", "space_group": "P4/mmm", "property": "phonon spectrum", "method": {"name": "harmonic phonons by finite displacements in r²SCAN", "program": "The DFT code for the forces and phonopy 4.13 for the interpolation, with our own scripts for the force constants and sums", "known_error": "In our tests on crystals that r²SCAN makes metals without moments, the entropy at 298 K was typically 2% from the measured one and at worst 13% too low (13 crystals), the highest optical frequency at Γ, without any longitudinal shift, typically 4% and at worst 14% (14), and the zone's boundary wasn't tested."}, "notes": ["The force constants are from frozen waves at 10 distinct wavevectors, on a superlattice that is at least 11 Å across.", "The electrons are smeared by 0.15 eV, which weakens any anomaly that comes from the Fermi surface.", "The sums over the modes are given whether or not the crystal survives to each temperature, and leave out anharmonicity, thermal expansion and the electrons' part.", "The k-points can move a metal's low modes far: in our tests a denser mesh raised one by half in one metal, and made a large imaginary one real in another.", "An instability that the Fermi surface causes between the calculated wavevectors could be missed, as could a weak one to a uniform strain.", "The Debye temperature is that of a Debye spectrum with the same mean frequency, and can lie far from the usual one, which rests on the sound waves.", "The dispersion's lines are in the reciprocal axes of the conventional cell, and run from Γ up to the wave that doubles the primitive cell. A point with * is interpolated, which is least sure for the lowest branches, and can make a real mode imaginary.", "The values leave out spin–orbit coupling."], "structure": {"cell": {"a": 3.049, "c": 3.763}, "sites": [["Pd", "1a", 0, 0, 0], ["Hg", "1d", 0.5, 0.5, 0.5]], "relaxed_in": "r²SCAN", "starting_structure": "a measured one from the Crystallography Open Database"}, "values": {"has_imaginary_modes": false, "highest_frequency_cm-1": 160, "optical_frequencies_at_gamma_cm-1": [115, 115, 154], "frequencies_at_zone_boundary_cm-1": {"R": [44, 58, 65, 88, 155, 160], "X": [63, 84, 86, 108, 125, 130], "Z": [68, 68, 84, 84, 112, 124], "M": [72, 72, 78, 115, 153, 153], "A": [90, 102, 112, 112, 114, 114]}, "dispersion_cm-1": {"(ζ, 0, 0)": {"ζ = 0": [0, 0, 0, 115, 115, 154], "ζ = 1/8*": [19, 25, 44, 112, 118, 150], "ζ = 1/4*": [38, 48, 83, 104, 125, 138], "ζ = 3/8*": [54, 70, 93, 112, 121, 131], "ζ = 1/2": [63, 84, 86, 108, 125, 130]}, "(ζ, ζ, 0)": {"ζ = 0": [0, 0, 0, 115, 115, 154], "ζ = 1/8*": [28, 34, 61, 110, 120, 146], "ζ = 1/4": [52, 63, 96, 113, 128, 133], "ζ = 3/8*": [67, 77, 81, 115, 143, 147], "ζ = 1/2": [72, 72, 78, 115, 153, 153]}, "(0, 0, ζ)": {"ζ = 0": [0, 0, 0, 115, 115, 154], "ζ = 1/8*": [20, 20, 33, 112, 112, 152], "ζ = 1/4*": [39, 39, 64, 104, 104, 147], "ζ = 3/8*": [57, 57, 93, 93, 93, 137], "ζ = 1/2": [68, 68, 84, 84, 112, 124]}}, "density_of_states": {"bin_width_cm-1": 10, "percent_of_modes": [0, 0, 1, 2, 5, 7, 11, 10, 11, 7, 7, 7, 5, 11, 12, 2]}, "mean_frequency_cm-1": 97, "mean_frequency_by_element_cm-1": {"Pd": 106, "Hg": 87}, "debye_temperature_of_the_mean_frequency_K": 185, "widest_gap_cm-1": 0, "zero_point_energy_meV_per_atom": 18.0, "vibrational_free_energy_meV_per_atom": {"50 K": 17, "100 K": 9, "200 K": -21, "298 K": -64, "600 K": -238, "1000 K": -529}, "vibrational_entropy_J_per_K_mol_atoms": {"50 K": 8.3, "100 K": 20.6, "200 K": 36.4, "298 K": 46.0, "600 K": 63.3, "1000 K": 76.0}, "isochoric_heat_capacity_J_per_K_mol_atoms": {"50 K": 13.8, "100 K": 21.0, "200 K": 23.9, "298 K": 24.4, "600 K": 24.8, "1000 K": 24.9}, "isochoric_specific_heat_at_298_K_J_per_g_K": 0.159, "mean_on_site_force_constant_N_per_m": {"Pd": 77, "Hg": 104}, "rms_displacement_along_one_axis_at_298_K_Å": {"Pd": 0.101, "Hg": 0.092}, "rms_displacement_along_one_axis_at_0_K_Å": {"Pd": 0.041, "Hg": 0.034}, "rms_displacement_by_axis_at_298_K_Å": {"Pd": {"c": 0.101, "perpendicular to c": 0.102}, "Hg": {"c": 0.096, "perpendicular to c": 0.09}}}, "ground_state": {"method": "r²SCAN", "program": "dft", "energy_above_hull_meV_per_atom": 0, "magnetic_order": "none"}, "notes_on_the_results": {"notes": ["The zone's boundary is listed only where a wave doubles the cell. The softest mode there has 68% of its kinetic energy on Hg and 32% on Pd.", "The spectrum has no gap wider than 6 cm⁻¹."]}, "run_times": {"this_property": ["r²SCAN single point (2 atoms, 6,144 k-points): 21 s on 4 vCPUs (Intel Xeon).", "r²SCAN single point, 16 runs: from 8 s (2 atoms, 6,144 k-points) to 2.0 min (8 atoms, 1,536 k-points) on 16 vCPUs, summing to 14 min.", "phonopy, phonon spectrum and thermal properties from given force constants (2 atoms): 1 s on 4 vCPUs (AMD EPYC).", "phonopy, phonon density of states from given force constants (2 atoms): 1 s on 4 vCPUs (AMD EPYC).", "phonopy, phonon dispersion from given force constants (2 atoms): 1 s on 4 vCPUs (AMD EPYC).", "Together these used 3.9 vCPU-hours."]}}